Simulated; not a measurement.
{"formula": "TlAgVI6", "space_group": "C2", "property": "relaxed structure and formation energy", "method": {"name": "r²SCAN+U+rVV10 (U = 1 eV on V)", "program": "our DFT code", "known_error": "On oxides and halides with a U in our tests, it missed measured formation enthalpies by 0.03 eV per atom and volumes by 2% on average. Its competing phases and elements may have used any of our builds. Put on one zero, their energies agreed within 0.13 meV per atom in nine of ten, but about one magnetic run in fifty ended in another state."}, "notes": ["A learned potential took the relaxation's first steps, and DFT finished it. No distortion of lower symmetry was looked for, except any that an order of spins or orbitals brings, so the crystal may be unstable against one.", "The values with spin–orbit coupling rest on a further run, with no atom moved and the spins started along c. All the others leave it out. In our tests on six compounds, our DFT code and VASP differed by 0.01 eV per atom on average in the coupling's effect on the formation energy.", "The hull is built from a list of measured and predicted phases of these elements, in the same method. Most of those were relaxed by a learned potential and then loosely by DFT, which in a few left the potential's cell as it was.", "The energies of the metals with a U, and of O₂, F₂ and Cl₂, each have a shift that is fitted to measured formation enthalpies.", "A label such as I1 counts that element's sites, in the structure's order.", "The formation energy is relative to hcp Tl, fcc Ag, V's fitted energy and solid I₂.", "Our list of phases has no other structure of this formula, so none was compared.", "Its gap is called direct or indirect in the zone of the magnetic cell, which is twice as large as the crystal's primitive cell and folds its bands.", "In our tests on five chlorides and bromides, the gap in r²SCAN with a U was up to 1.5 eV too narrow.", "With spin–orbit coupling a gap in r²SCAN+U+rVV10 is usually too narrow, so it needn't be nearer the real one than the gap without.", "r²SCAN+U+rVV10 can choose the wrong magnetic order, or give one to a crystal that really has none.", "With a U, an order of the d orbitals can distort a crystal far more than it really does."], "caution": "Some of these results are doubtful; see the notes after them.", "values": {"formation_energy_eV_per_atom": -0.416, "energy_above_hull_meV_per_atom": 73, "band_gap_eV": 0.15, "gap_is_direct": false, "least_direct_gap_eV": 0.23, "density_g_per_cm3": 5.5, "volume_Å3_per_atom": 37.72, "magnetic_order": "antiferromagnetic", "kind_of_order_is_decided_in_this_method": true, "net_moment_μB_per_formula_unit": 0.0, "formation_energy_with_spin_orbit_eV_per_atom": -0.393, "band_gap_with_spin_orbit_eV": 0.0, "dimensions_of_bonding": 3, "is_polar": true, "nearest_neighbours_Å": {"V–I": 2.69, "Ag–I": 2.82, "Tl–I": 3.31}, "neighbours": {"Tl": "6 I (2 at 3.31, 2 at 3.37 and 2 at 3.41 Å) [TlI₆ octahedron, angles 84 to 105°]", "Ag": "6 I (2 at 2.82, 2 at 2.83 and 2 at 3.19 Å) [AgI₆ octahedron, uneven bonds, angles 80 to 96°]", "V": "6 I (2 at 2.69, 2 at 2.82 and 2 at 2.83 Å) [VI₆ octahedron, angles 81 to 103°]", "I1": "1 Ag at 2.83 Å, 1 V at 2.83 Å (Ag–I–V 99°) and 1 Tl at 3.31 Å", "I2": "1 V at 2.69 Å, 1 Ag at 3.19 Å and 1 Tl at 3.37 Å", "I3": "1 Ag at 2.82 Å, 1 V at 2.82 Å (Ag–I–V 99°) and 1 Tl at 3.41 Å"}, "lowest_mixture_of_other_formulas": [{"formula": "VI3", "space_group": "P-1", "share_of_atoms": 0.444, "formation_energy_eV_per_atom": -0.585, "structure_is_by_analogy": true}, {"formula": "TlI3", "space_group": "Pnma", "share_of_atoms": 0.222, "formation_energy_eV_per_atom": -0.383, "structure_is_from": "the Materials Project"}, {"formula": "TlAgI2", "space_group": "I4/mcm", "share_of_atoms": 0.222, "formation_energy_eV_per_atom": -0.512, "structure_is_from": "the Materials Project"}, {"formula": "AgI", "space_group": "P6_3mc", "share_of_atoms": 0.111, "formation_energy_eV_per_atom": -0.269, "structure_is_from": "the Materials Project"}], "energy_above_that_mixture_meV_per_atom": 73}, "structure": {"cell": {"a": 7.672, "b": 12.382, "c": 7.171, "beta": 94.65}, "sites": [["Tl", "2a", 0, 0, 0], ["Ag", "2b", 0, 0.679, 0.5], ["V", "2b", 0, 0.331, 0.5], ["I", "4c", 0.1315, 0.5053, 0.7257], ["I", "4c", 0.1715, 0.1954, 0.7446], ["I", "4c", 0.2051, 0.8317, 0.7106]], "relaxed_in": "r²SCAN+U+rVV10 (U = 1 eV on V)", "before_relaxation": {"source": "a calculated one from the Alexandria database", "space_group": "P312", "cell": {"a": 7.552, "c": 7.231}, "sites": [["Tl", "1a", 0, 0, 0], ["Ag", "1d", "1/3", "2/3", 0.5], ["V", "1f", "2/3", "1/3", 0.5], ["I", "6l", 0.384, 0.0244, 0.7208]]}}, "notes_on_the_results": {"notes": ["The crystal's relaxation began in space group P312 with 9 atoms in the primitive cell, and didn't keep that symmetry.", "Through its 6 I, Tl shares corners with 6 Ag and 6 V. Through its 6 I, Ag shares edges with 3 V, and corners with 6 Tl. Through its 6 I, V shares edges with 3 Ag, and corners with 6 Tl.", "Occupations of the d shells' natural orbitals, out of 1 for each spin, with U = 1 eV on V: V, majority 0.99 × 2, 0.43, 0.29, 0.23 and minority 0.24, 0.22, 0.09, 0.05 × 2.", "The electrons with a U may settle in several states, and this is the lowest that a search found in this cell. The orbitals with a U have less symmetry than the starting structure, and the atoms were free to follow.", "With spin–orbit coupling any gap is at most 0.04 eV."]}, "run_times": {"relaxation_and_ground_state": ["The learned potential PET-OMat, first guess at the structure, which DFT may not use (9 atoms): 8 s on 4 vCPUs (AMD EPYC).", "Our DFT code, r²SCAN+U+rVV10 single point (9 atoms, 36 k-points, spin-polarised): 3.2 min on 4 vCPUs (Intel Xeon).", "Our DFT code, r²SCAN+U+rVV10 search for the lowest filling of the orbitals, 3 runs (spin-polarised, light settings): from 1.7 min (18 atoms, 4 k-points) to 9.8 min (9 atoms, 2×2×2 k-mesh) on 4 vCPUs (Intel Xeon), summing to 14 min.", "Our DFT code, r²SCAN+U+rVV10 single point, 12 runs: from 30 s (9 atoms, 32 k-points, spin-polarised) to 90 s (9 atoms, 36 k-points, spin-polarised) on 4 vCPUs (Intel Xeon), summing to 11 min.", "Our DFT code, r²SCAN+U+rVV10 single point, 10 runs (spin-polarised, light settings): from 18 s (9 atoms, 4×4×4 k-mesh) to 40 s (18 atoms, 32 k-points) on 16 vCPUs (Intel Xeon), summing to 4.7 min.", "Our DFT code, r²SCAN+U+rVV10 relaxation, 4 runs (spin-polarised): from 83 s (9 atoms, 120 k-points, 9 steps) to 5.1 min (18 atoms, 144 k-points, 7 steps) on 16 vCPUs (Intel Xeon), summing to 13 min.", "Our DFT code, r²SCAN+U+rVV10 single point with band energies, 4 runs (18 atoms, spin-polarised): from 48 s (24 k-points, bands at 13 k-points) to 4.0 min (144 k-points, bands at 77 k-points) on 16 vCPUs (Intel Xeon), summing to 12 min.", "Our DFT code, r²SCAN+U+rVV10+SOC single point with band energies (18 atoms, 24 k-points, bands at 13 k-points): 86 s on 16 vCPUs (Intel Xeon).", "Together these used 10 vCPU-hours."]}}